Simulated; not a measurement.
{"material": "amorphous Ge₄₀As₁₃S₃₁Te₁₆", "nominal_atomic_percent": {"As": 13.0, "Ge": 40.0, "S": 31.0, "Te": 16.0}, "how_its_cells_were_made": "A learned potential (a NEP) cooled 6 melts of about 100 atoms (starting temperature 1200 K) at 0.7 K/ps, under 0.3 GPa, and another, PET-MAD, annealed them. VASP, in r²SCAN+rVV10 without spin, then relaxed each glass's atoms and volume at 0 K. The melts were cooled under a load, which was chosen to bring six trial glasses near their measured densities. So fast a quench leaves more disorder than a real glass has, and the composition may really crystallise or unmix.", "cell": "Number 1 of 6. One cell's values scatter about the glass's.", "atoms_in_the_cell": {"As": 12, "Ge": 39, "S": 30, "Te": 16}, "structure": {"method": "A learned potential's quench, last relaxed in r²SCAN+rVV10 by our DFT code.", "cubic_cell_side_angstrom": 13.658, "positions_angstrom": {"As": [[9.36, 3.66, 10.91], [12.75, 4.41, 2.06], [2.7, 11.72, 6.94], [10.82, 10.01, 10.97], [11.4, 13.5, 11.19], [1.67, 6.84, 2.63], [0.65, 10.8, 8.01], [10.66, 4.24, 8.87], [12.88, 6.82, 2.6], [0.61, 9.93, 0.38], [9.16, 6.03, 7.9], [11.27, 0.52, 8.81]], "Ge": [[9.54, 12.61, 7.99], [10.98, 2.18, 12.05], [0.14, 7.89, 7.37], [0.43, 5.71, 10.61], [13.46, 13.2, 8.11], [12.95, 7.75, 0.32], [9.12, 10.0, 5.81], [2.92, 4.63, 10.68], [10.13, 7.71, 11.4], [8.63, 6.61, 4.49], [13.66, 5.54, 6.45], [5.68, 2.34, 0.87], [5.89, 5.69, 1.69], [1.55, 9.3, 2.65], [9.07, 10.62, 9.35], [4.85, 1.35, 9.02], [3.18, 12.03, 10.92], [8.27, 13.52, 13.35], [5.1, 7.72, 7.2], [3.64, 9.91, 5.54], [9.05, 11.0, 12.53], [12.76, 11.48, 1.67], [11.64, 6.25, 9.97], [7.67, 7.18, 11.58], [3.58, 5.91, 0.34], [11.2, 4.09, 3.9], [9.51, 9.22, 1.89], [1.46, 5.27, 4.51], [7.79, 13.62, 3.63], [7.18, 13.54, 7.29], [8.64, 1.43, 9.98], [6.35, 3.2, 12.17], [4.64, 1.69, 5.02], [5.97, 9.1, 11.18], [0.16, 0.52, 11.46], [10.69, 0.35, 2.66], [2.72, 3.63, 7.21], [1.43, 12.73, 5.14], [2.61, 8.57, 10.83]], "S": [[8.22, 9.29, 7.79], [2.97, 7.89, 6.1], [5.68, 9.84, 6.33], [8.04, 5.15, 6.1], [1.51, 7.17, 9.14], [0.8, 6.6, 12.73], [13.54, 0.4, 6.03], [6.02, 13.27, 5.33], [5.58, 12.85, 8.69], [10.64, 11.18, 1.08], [10.74, 1.99, 4.36], [7.01, 0.9, 11.64], [3.35, 1.44, 7.14], [4.41, 5.98, 11.77], [11.54, 5.15, 5.85], [12.91, 0.04, 1.74], [10.17, 8.14, 5.16], [3.43, 4.45, 5.24], [11.76, 7.9, 8.46], [10.78, 7.4, 13.56], [7.89, 9.62, 0.23], [4.01, 4.67, 8.66], [7.33, 11.01, 10.79], [0.57, 3.66, 7.64], [1.25, 0.65, 9.51], [4.53, 8.99, 9.41], [1.26, 10.64, 10.21], [10.63, 11.59, 6.27], [9.67, 5.43, 2.91], [0.84, 3.53, 3.19]], "Te": [[3.7, 2.2, 11.62], [1.8, 12.94, 13.06], [7.93, 5.62, 0.02], [7.12, 2.44, 7.93], [3.9, 10.24, 2.94], [3.08, 3.17, 0.66], [4.31, 10.29, 12.82], [6.58, 3.47, 3.0], [9.59, 2.07, 0.68], [13.48, 10.66, 4.22], [6.41, 7.55, 3.48], [7.07, 5.73, 9.49], [6.08, 13.38, 1.37], [13.44, 2.93, 12.4], [7.81, 10.84, 3.67], [2.84, 0.4, 3.42]]}}, "density": {"method": "The volume that VASP's r²SCAN+rVV10 gave after the learned potential's quench.", "known_error": "It was about 4% under the measured density in 32 chalcogenide glasses and films.", "g_per_cm3": 4.39}, "thermal_conductivity": {"method": "Calculated by the harmonic theory of Allen and Feldman, in r²SCAN+rVV10 without spin, by our plane-wave PAW DFT code. That relaxed the cell's atoms again at its volume, to 0.003 eV/Å, and found its force constants by perturbation theory, at 300 eV and Γ. They were interpolated to 4×4×4 wavevectors. The long-ranged forces of the Born charges are left out in this cell, where the filled and empty levels at that k-point, which may be a defect's, lie within 0.5 eV, and the levels there are smeared by 0.05 eV. A mode's diffusivity sums its couplings to the others by the heat flux, and we gave that sum's delta function a Gaussian's standard deviation of 0.48 meV, which is four spacings of the lower half of the modes. The modes have Bose–Einstein statistics, and the structure is frozen at every temperature. Anharmonicity, the long free paths of sound waves, any electrons' heat and a film's interfaces are left out.", "known_error": "It usually reads low, and it failed its check on changes. For about 35 chalcogenide glasses and films at room temperature, it gave a median of about 0.75 of the measured value, and 0.6 to 1.15 for eight in ten. Most bulk selenides read about 0.7, as did Ge₂Sb₂Te₅, the best-measured film, while one laboratory's films and two Te-rich glasses mostly read high. It followed the changes among bulk Ge–Ga–Se glasses, but among like tellurides it did worse than assuming none. Other temperatures are unchecked, and many such glasses soften or crystallise below 600 K.", "at_300_k_w_per_m_k": 0.201, "along_x_y_and_z_at_300_k_w_per_m_k": [0.204, 0.188, 0.212], "by_temperature_w_per_m_k": {"100 K": 0.176, "150 K": 0.19, "200 K": 0.196, "250 K": 0.199, "300 K": 0.201, "400 K": 0.203, "500 K": 0.204, "600 K": 0.205}}, "run_times": ["r²SCAN+rVV10 relaxation, perturbation theory and Allen–Feldman sums in our DFT code (97 atoms): 564 s on 16 vCPUs (AMD EPYC)."]}